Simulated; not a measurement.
{"formula": "EuPdTeO6", "space_group": "P312", "property": "optical response and colour of a metal", "method": {"name": "r²SCAN", "program": "our DFT code", "known_error": "In our tests on 21 metals, its reflectance near 633 nm missed the measured one by 4 percentage points in the median, but by 19 to 28 in copper, TiN and AuAl₂, and in an earlier test by 38 in VN."}, "notes": ["The spectrum is that of independent particles, without local fields or spin–orbit coupling. The free electrons' damping isn't calculated, but taken as 0.1 eV. The transitions between bands are smeared by 0.1 eV, and their lifetimes, which would smooth peaks and dips, are left out.", "A reflectance is a flat surface's at normal incidence, and the colour is that of its mirror reflection in daylight. They and ε are means over polarisations. The film is free-standing and has that mean ε, and the sunlight is AM1.5G. The sphere is far smaller than the wavelength, and a value for a range is a mean over photon energy.", "The lowest plasmon is taken as the first energy at which ε₁ rises through zero with an ε₂ under 2, or under 5 if that zero is sharp. The strongest peak of energy loss can lie far higher.", "The remaining notes are on the crystal's structure and ground state.", "r²SCAN can make the volume of a compound of divalent Eu 5% too small. It also binds trivalent Eu too weakly, by about 0.6 eV for each Eu atom beyond its usual error, in our test against measurement.", "r²SCAN can give a metal moments that are too large, or that the real one lacks, and can choose the wrong order."], "caution": "Some of these results are doubtful; see the notes after them.", "values": {"unscreened_plasma_energy_of_free_electrons_eV": 0.59, "polarisation_of_plasmon_and_onset": "along c", "lowest_plasmon_eV": 0.46, "interband_onset_eV": null, "width_of_clear_window_above_plasmon_eV": 0.02, "reflectance_percent": {"450 nm": 21, "550 nm": 17, "633 nm": 15, "650 nm": 14}, "permittivity_at_633_nm": {"ε1": 5.2, "ε2": 0.18}, "interband_ε2": {"0.5 eV": 1.9, "0.75 eV": 4.1, "1 eV": 1.0, "1.25 eV": 1.4, "1.5 eV": 1.1, "2 eV": 0.24, "3 eV": 2.4, "5 eV": 4.9}, "colour_CIELAB": {"L*": 49, "a*": -2, "b*": -7, "C*": 7}, "sunlight_absorbed_by_an_opaque_piece_percent": 83, "daylight_through_a_10_nm_film_percent": 87, "width_of_hyperbolic_range_eV": null, "absorption_of_a_small_sphere_in_water_um2_per_um3": {"400 to 700 nm": 3.6, "700 to 1350 nm": 2.6}, "mean_interband_ε2_from_800_to_2500_nm": 2.0}, "structure": {"cell": {"a": 5.238, "c": 5.116}, "sites": [["Eu", "1a", 0, 0, 0], ["Pd", "1d", "1/3", "2/3", 0.5], ["Te", "1f", "2/3", "1/3", 0.5], ["O", "6l", 0.3734, 0.0169, 0.713]], "relaxed_in": "r²SCAN", "starting_structure": "a guess, made by putting other elements into another crystal's structure, and relaxing or resizing it with learned potentials"}, "ground_state": {"method": "r²SCAN", "program": "our DFT code", "energy_above_hull_meV_per_atom": 0, "magnetic_order": "ferromagnetic"}, "repeats": [{"of": "a metal's optical spectrum", "report": ["Where the record gives no value, any figure that this repeat has for it isn't a value either.", "Optical spectrum by independent particles, in VASP with r²SCAN, on the structure that r²SCAN relaxed in our DFT code, without local fields or spin–orbit coupling. It takes from our DFT code what the highest bands add to ε₁. The free electrons' damping isn't calculated, but taken as 0.1 eV. VASP smears the transitions by 0.25 eV, against 0.1 in our DFT code, so more of the lowest ones' absorption can show at 0.5 eV.", "The free electrons' plasma energy is 0.62 eV. The plasmon is given for light polarised along c, where the crystal conducts best. That polarisation's ε₁ first rises through zero at 0.18 eV, but with an ε₂ of 11 that is too damped to count as a plasmon. That polarisation has no plasmon up to 24 eV.", "The transitions between bands give a mean ε₂ of 4.6 at 0.5 eV, 1.6 at 1 eV, 0.56 at 2 eV, 2.5 at 3 eV and 4.8 at 5 eV. Up to 8 eV, it has a peak of 4.9 at 4.7 eV. For light polarised along c, their ε₂ is already over 1 at 0.3 eV, the lowest energy that is looked at, so no onset is given. But it falls under 1 higher up. Counting only energies below 5 eV, it stays there longest from 1.38 eV, and that stretch ends at 2.69 eV.", "At 633 nm (1.96 eV) the mean ε is 5.3 + 0.58i, which carries no surface plasmon at this wavelength, so that the quality −ε₁/ε₂ counts as 0, and a flat surface reflects 16%, as a mean over polarisations. By axis it reflects 17% across c and 12% along c, a contrast of 6 points by the unrounded values.", "It reflects 21% at 450 nm, 18% at 550 nm and 15% at 650 nm. In daylight that is a lightness L* of 49, with a* = −2 (red is positive and green negative) and b* = −5 (yellow is positive and blue negative), for a chroma of 6.", "An opaque piece absorbs 83% of sunlight (AM1.5G), and a free film 10 nm thick, with its ε averaged over directions, would pass 85% of daylight.", "A sphere of it in water, far smaller than the wavelength, has a cross-section for absorption, in μm² for each μm³, of 3.9 from 400 to 700 nm and 2.4 from 700 to 1350 nm, as means over photon energy. Between 0.5 and 5 eV its most prominent peak is at 0.76 eV, where it is 4.7 and ε is 1.0 + 3.6i for the polarisation that absorbs most. By 5 eV it has risen further, to 41. The sphere's plasmon needs ε₁ near −3.5 and a small ε₂.", "From 800 to 2500 nm the transitions between bands give a mean ε₂ of 2.0. Within that range their ε₂ is 4.6 at 0.5 eV, 2.9 at 0.75 eV, 1.6 at 1 eV, 1.2 at 1.25 eV and 0.99 at 1.5 eV.", "From 0.3 eV, the lowest energy that is looked at, to 0.61 eV, ε₁ is negative for one polarisation and positive for another. But to count as hyperbolic it has to be larger in size than ε₂ in both, and no such range is 0.05 eV wide. Within that stretch it comes nearest at 0.44 eV, where ε is 4.4 + 6.5i across c and 2.2 + 4.2i along c.", "These values are from the mean of the spectra on several k-meshes, whose plasma energies are 0.6, 0.6 and 0.6 eV.", "The order of its spins splits polarisations that the printed crystal makes alike, so we don't rely on its contrast or hyperbolic range."]}], "notes_on_the_results": {"notes": ["The free electrons' plasma energy is 0.59 eV (0.5 across c and 0.7 along c). The plasmon is given for light polarised along c, where the crystal conducts best. With the transitions between bands, the lowest plasmon lies at 0.46 eV, where that polarisation's ε₁ rises through zero and ε₂, with the free electrons' part, is 1.4. By axis, the lowest plasmons are: 0.44 eV across c and 0.46 eV along c.", "Up to 8 eV, the mean ε₂ of the transitions between bands has local peaks of 5.1 at 3.8 eV and 5.3 at 4.6 eV. For light polarised along c, the ε₂ of the transitions between bands is already over 1 at 0.3 eV, the lowest energy that is looked at, so no onset is given. But it falls under 1 higher up. Counting only energies below 5 eV, it stays there longest from 1.71 eV, and that stretch ends at 2.79 eV. It stays under 1 from the plasmon up to 0.47 eV, which is a clear window of 0.02 eV, less than the transitions are smeared by.", "At 633 nm, depending on the polarisation, it reflects 17% across c and 12% along c, a contrast of 6 points by the unrounded values.", "Between 0.5 and 5 eV, a small sphere of it in water absorbs with its most prominent peak at 0.80 eV, where its cross-section for each volume is 9.8 μm² per μm³ and ε is −1.8 + 3.1i for the polarisation that absorbs most. By 5 eV that cross-section has risen further, to 39. The sphere's plasmon needs ε₁ near −3.5 and a small ε₂.", "From 0.34 eV to 0.50 eV the crystal is hyperbolic: ε₁ is negative for one polarisation and positive for another, and in both larger in size than ε₂. The loss matters least at 0.40 eV, where ε is −3.0 + 4.0i across c and −3.1 + 1.8i along c. Its lower end is set by the positive ε₁, and just beyond it ε is 2.1 + 2.7i at 38° from c. Its upper end is set by the negative ε₁, and just beyond it ε is −2.8 + 3.5i at 43° from c.", "These are the figures of the magnetic order that is given, and can change much with that order. The plasma energy and colour can be far off if the moments are false. Its magnetic order, with its orbitals, has less symmetry than the structure, and so adds to any difference between polarisations. Domains, or warmth, would average that part out. r²SCAN misplaces the f levels of Eu, so the transitions from or to them are unreliable.", "The order of its spins splits polarisations that the structure makes alike, so its contrast between polarisations and any hyperbolic range may owe something to that order, and aren't given as values.", "The remaining notes are on the crystal's structure and ground state.", "Its Eu has a moment of about 6 μB, which marks it as trivalent, or nearly so. The real trivalent ion has no moment in its ground state, since its orbital moment, which is left out here, cancels its spin. r²SCAN also puts its one empty majority-spin 4f level at or just above the Fermi level, which closes any real gap or makes it far too narrow.", "A distortion to a lower symmetry strains the crystal by up to 0.8% and shifts atoms by up to 0.05 Å, which is averaged out in the structure that is given.", "r²SCAN puts europium's filled 4f states too high, which often closes a gap, and then makes its magnetic order unreliable. In that functional the crystal's electrons nearly fill whole bands, so the real one may well be a semiconductor."]}, "run_times": {"this_property": ["Our DFT code, r²SCAN single point with independent-particle optics (9 atoms, 720 k-points, 180-point k-mesh for the optics, 104 bands, k·p interpolation between the k-points, spin-polarised): 49 s on 16 vCPUs (AMD EPYC)."]}}